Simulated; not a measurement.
{"reaction": "BF3(AsH3) → BF3 + AsH3", "what": "Loss of AsH3 from (arsine)trifluoroboron as a neutral molecule, in the gas", "ligands": {"AsH3": "arsine"}, "about": "Each species is calculated as one uncharged molecule in vacuum, in its lowest form found, whatever its form in a real solid, liquid or vapour. Molecules are chosen to fill series, and some have never been made.", "series": ["Loss of AsH3 from MF3(AsH3) as a neutral molecule, in the gas", "Loss of L from BF3L as a neutral molecule, in the gas", "Loss of AsH3 from B(AsH3)Z3 as a neutral molecule, in the gas"], "method": {"program": "The DFT code, in Gaussian basis sets, with all electrons and scalar relativity (X2C).", "structures": "Shapes, conformers and spins were searched with the learned potential OrbMol-v2. The lowest few of each spin were then relaxed in PBE0-D3(BJ), which also gave the harmonic vibrations. That used x2c-TZVPPall on C and H, and the energies' basis on other atoms.", "energies": "Single points on those structures, each with a search for lower electronic states, in x2c-TZVPPall (quadruple zeta from K on) with added diffuse functions, and with no counterpoise correction. Open shells are unrestricted, and so is a singlet where that lowers it. Each species has the spin that is lowest in ωB97M-V, which is the main method. ωB97M(2) is a double hybrid.", "CCSD(T)": "On restricted Hartree–Fock orbitals, in x2c-TZVPPall, plus MP2's change on going to x2c-QZVPPall with added diffuse functions. Hf to Hg instead have cc-pwCVTZ-PP and cc-pwCVQZ-PP, with core potentials. The valence is correlated, with any shells just under it, and the rest is frozen. It isn't extrapolated to a complete basis.", "thermal_terms": "An ideal gas at 1 bar, of rigid rotors with PBE0-D3(BJ)'s unscaled harmonic vibrations. The entropy of modes under about 100 cm⁻¹ is damped by Grimme's formula. Only one conformer counts, so entropies and free energies of floppy molecules are rough. All the methods share these terms, and the spin–orbit shift.", "charges_and_bond_orders": "Intrinsic charges and spin populations come from the DFT code's own form of intrinsic atomic orbitals, and bond orders are Wiberg–Mayer indices in similar orbitals.", "spin_orbit_coupling": "Only degenerate radicals' first-order lowering is counted, from their PBE0 orbitals, or for a free atom from the DFT code's built-in PBE atom."}, "check_against_measurements": "On 25 measured binding enthalpies of neutral ligands (mostly CO on transition metals, and amines and ethers on group 13), ωB97M-V is off by a mean of 13 kJ/mol (12%), and misses the marks that were set beforehand. Its changes between like molecules are 52% off, and 23 of the 27 clear ones have the right sign. The other methods' mean errors are PBE0-D3(BJ) 14% (a miss), r²SCAN-D4 17% (a miss), ωB97M(2) 27% (a miss), CCSD(T) 9.9% on 18. CCSD(T)'s leaves out 2 cases with a free Cu atom or opposed spins, withheld by a rule made after this check showed that such values can be far off.", "check_of_the_search": "Of 139 random reactions that were searched again, with 2.5 times the effort and other random starts, 0 of 263 species and 2 of 32 saddles came out over 4 kJ/mol lower. The largest fall in a barrier was 41 kJ/mol (13%). The reaction enthalpies moved by a mean of 0.1 kJ/mol (0.04%). That leaves out 1 whose repeat hadn't ended.", "products_less_reactants": {"enthalpy_at_298_K_kJ_per_mol": {"ωB97M-V": 7.3, "PBE0-D3(BJ)": 7.5, "r²SCAN-D4": 7.4, "ωB97M(2)": 6.4, "CCSD(T)": 5.8}, "agreement": "The 5 values agree on its sign. They span 2 kJ/mol, or 23% of ωB97M-V's.", "its_parts_kJ_per_mol": {"ωB97M-V electronic energy": 12.3, "spin–orbit shift": 0.0, "PBE0-D3(BJ) zero-point energy": -2.6, "heating to 298 K": -2.4}, "PBE0-D3(BJ)_entropy_at_298_K_J_per_mol_K": 102, "ωB97M-V_Gibbs_energy_at_1_bar_kJ_per_mol": {"298 K": -23, "500 K": -47, "700 K": -71}, "D3(BJ)_dispersion's_part_of_PBE0's_value_kJ_per_mol": 4.5}, "the_broken_bond_in_PBE0-D3(BJ)": {"ligand": "AsH3", "binds": "not bonded to the centre", "distances_Å": {"B–As": 3.145}, "bond_order": 0.1, "ligand's_intrinsic_charge_e": 0.06, "ligand's_Bader_charge_e": 0.05, "electronic_energy_to_part_the_unrelaxed_fragments_kJ_per_mol": 15, "their_relaxation_afterwards_kJ_per_mol": {"the rest": -2, "the ligand": 0}}, "ceilings_on_the_rate": {"method": "A rough ceiling, as no path was searched: the equilibrium constant, times the rate at which the two products would rejoin if every collision of hard spheres 5 Å across did so, and at most kT/h. A barrier to rejoining, a change of spin or the need to line up makes the real rate lower, perhaps by powers of ten. It's the forward rate alone, in the high-pressure limit, so a small molecule at a reactor's pressure can be far slower, and a surface far faster. The rates aren't checked against measurements, and an error of 10 kJ/mol changes one 8-fold at 300 °C. The methods share their entropies, whose error can be tenfold too, and isn't in the spread.", "200 °C": "In every method it's at the cap that kT/h sets, 10^13.0 per s, so the energies don't limit it.", "300 °C": "In every method it's at the cap that kT/h sets, 10^13.1 per s, so the energies don't limit it.", "400 °C": "In every method it's at the cap that kT/h sets, 10^13.1 per s, so the energies don't limit it."}, "species": [{"species": "BF3(AsH3)", "name": "(arsine)trifluoroboron", "formula": "H3AsBF3", "spin": "singlet", "starts_relaxed": {"by the learned potential": 32, "by DFT, until clearly higher": 6}, "in_PBE0-D3(BJ)": {"bonds_to_the_centre": [{"ligand": "F", "count": 3, "distances_Å": {"B–F": 1.315}, "bond_order": 0.96, "relaxed_force_constant_N_per_m": 689, "ligand's_intrinsic_charge_e": -0.36}, {"ligand": "AsH3", "count": 1, "binds": "not bonded to the centre", "distances_Å": {"B–As": 3.145}, "bond_order": 0.1, "ligand's_intrinsic_charge_e": 0.06}], "angles_degrees": {"F–B–F": [120]}, "centre's_charge_e": {"intrinsic": 1.02, "Bader": 2.48}, "dipole_moment_D": 1.21, "highest_filled_level_eV": -8.31, "orbital_gap_eV": 7.79, "zero_point_energy_kJ_per_mol": 92.8, "entropy_at_298_K_J_per_mol_K": 375, "strongest_harmonic_infrared_bands_[cm⁻¹,km/mol]": [[621, 312], [923, 16], [1462, 706], [2220, 76], [2238, 152]], "atoms_Å": "B 0.000 0.000 0.000; F 0.139 -1.307 0.035; F 0.936 0.773 0.505; F -1.005 0.534 -0.659; As -1.617 0.005 2.697; H -2.910 -0.760 2.876; H -2.173 1.263 3.329; H -1.038 -0.499 4.002"}}, {"species": "BF3", "name": "boron trifluoride", "formula": "BF3", "spin": "singlet", "starts_relaxed": {"by the learned potential": 16, "by DFT, until clearly higher": 3}, "in_PBE0-D3(BJ)": {"bonds_to_the_centre": [{"ligand": "F", "count": 3, "distances_Å": {"B–F": 1.311}, "bond_order": 0.97, "relaxed_force_constant_N_per_m": 722, "ligand's_intrinsic_charge_e": -0.36}], "angles_degrees": {"F–B–F": [120]}, "centre's_charge_e": {"intrinsic": 1.07, "Bader": 2.48}, "dipole_moment_D": 0.0, "highest_filled_level_eV": -12.24, "orbital_gap_eV": 11.96, "zero_point_energy_kJ_per_mol": 32.9, "entropy_at_298_K_J_per_mol_K": 255, "strongest_harmonic_infrared_bands_[cm⁻¹,km/mol]": [[474, 25], [690, 97], [1481, 890]], "atoms_Å": "B 0.000 0.000 0.000; F -0.401 -1.175 -0.421; F -0.479 1.091 -0.547; F 0.880 0.084 0.968"}}, {"species": "AsH3", "name": "arsine", "formula": "H3As", "smiles": "[AsH3]", "spin": "singlet"}], "notes_on_the_results": {"remarks": ["In the lowest form found, AsH3 is only loosely held, over 1.3 times the sum of the covalent radii from the centre."]}, "run_times": ["search over shapes, conformers and spins, with the learned potential OrbMol-v2, 3 runs (4 to 8 atoms): 10 to 41 s each on 4 vCPUs (AMD EPYC).", "PBE0-D3(BJ) relaxations and vibrations, in the DFT code, 3 runs (4 to 8 atoms): 16 to 325 s each on 4 vCPUs (AMD EPYC).", "single points in four functionals, with PBE0's charges and bond orders, in the DFT code, 3 runs (4 to 8 atoms): 11 to 56 s each on 4 vCPUs (AMD EPYC).", "CCSD(T) in a triple-zeta basis, and MP2 in a quadruple-zeta one, in the DFT code (8 atoms): 43 s on 8 vCPUs (AMD EPYC).", "CCSD(T) in a triple-zeta basis, and MP2 in a quadruple-zeta one, in the DFT code, 2 runs (4 atoms): 5 to 6 s each on 4 vCPUs (AMD EPYC).", "PBE0-D3(BJ) single points of the two unrelaxed fragments, in the DFT code (4 atoms): 6 s on 4 vCPUs (AMD EPYC)."]}